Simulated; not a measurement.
{"formula": "Rb2Zn3SiP4", "space_group": "C222", "property": "effective masses", "method": {"name": "r²SCAN without spin–orbit coupling or phonons, as the bare bands' conductivity masses, averaged over each edge's carriers at 300 K", "program": "The DFT code and BoltzTraP2 26.3.1", "known_error": "In our tests against HSE06 with spin–orbit coupling, r²SCAN's mean masses were 8% off for the electrons of 12 semiconductors and 13% off for the holes of nine, which were mostly too light."}, "notes": ["A carrier's mass is the harmonic mean over directions.", "The distance to the next band is the least at one k-point, among the states within 0.1 eV of the edge.", "Coordinates of k are in the reciprocal axes of the conventional cell."], "values": {"electron_mass_mₑ": 0.29, "electron_masses_by_direction_mₑ": {"along c": 0.19, "along a": 0.2, "along b": 43}, "electron_density_of_states_mass_mₑ": 0.84, "effective_density_of_conduction_states_at_300_K_per_cm3": 1.9e+19, "conduction_bottom_at": "zone-boundary point k = (0, 1, 0)", "distance_to_the_next_conduction_band_eV": 0.88, "hole_mass_mₑ": 0.77, "hole_masses_by_direction_mₑ": {"along c": 0.51, "along a": 0.55, "along b": 10}, "hole_density_of_states_mass_mₑ": 2.0, "effective_density_of_valence_states_at_300_K_per_cm3": 7e+19, "valence_top_at": "Γ", "distance_to_the_next_valence_band_eV": 0.01}, "structure": {"cell": {"a": 5.599, "b": 14.415, "c": 5.586}, "sites": [["Rb", "4k", 0.25, 0.25, 0.2434], ["Zn", "2a", 0, 0, 0], ["Zn", "2b", 0, 0.5, 0], ["Zn", "2c", 0.5, 0, 0.5], ["Si", "2d", 0, 0, 0.5], ["P", "8l", 0.2318, 0.0969, 0.7314]], "relaxed_in": "r²SCAN", "starting_structure": "a calculated one, made by putting other elements into a structure from the Materials Project or the Crystallography Open Database and relaxing it with the learned potential PET-OMat"}, "ground_state": {"method": "r²SCAN", "program": "dft", "energy_above_hull_meV_per_atom": 18, "magnetic_order": "none"}, "notes_on_the_results": {"notes": ["The conduction band comes within 0.02 eV of its bottom at Γ too.", "The remaining notes are on the crystal's structure and ground state.", "At its size, the gap in r²SCAN is typically 20 to 40% too narrow, by our tests, and can be under half the real one."]}, "run_times": {"this_property": ["r²SCAN single point with band energies (10 atoms, 120 k-points, bands at 50 k-points): 29 s on 4 vCPUs (Intel Xeon).", "r²SCAN single point with band energies, 5 runs (10 atoms, 120 k-points): from 13 s (bands at 256 k-points) to 29 s (bands at 320 k-points) on 16 vCPUs (Intel Xeon), summing to 1.7 min.", "BoltzTraP2, band interpolation and Boltzmann transport (10 atoms, 4 bands, 813 irreducible k-points): 17 s on 4 vCPUs (AMD EPYC).", "Together these used 31 vCPU-minutes."]}}